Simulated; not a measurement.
{"formula": "Cs2Pt(CN)4Br2", "space_group": "C2/c", "property": "Bader charges", "method": {"name": "r²SCAN, with Bader's analysis of the density", "program": "our DFT code", "known_error": "In our tests on over 100 crystals, our DFT code's and VASP's mean charges of an element differed by 0.01 e in the median, and by about 0.3 e at most, in perchlorates, where our DFT code's match a calculation with all the electrons."}, "notes": ["A Bader charge is not an oxidation state: in a salt it's usually smaller, and in an alloy it also counts how the atoms share the space.", "Our own script averages the atoms' charges, and gives any maximum of the density on a bond between two like atoms of a non-metal or metalloid to those atoms.", "The values leave out spin–orbit coupling.", "The remaining notes are on the crystal's structure and ground state.", "In our tests on compounds of Rh, Ir, Pd, Pt or Au with oxygen or a halogen, the gap in r²SCAN was typically 30 to 50% narrower than HSE06's, which may itself be too wide.", "With spin–orbit coupling a gap in r²SCAN is usually too narrow, so it needn't be nearer the real one than the gap without."], "values": {"mean_charges_e": {"Cs": 0.91, "Pt": 0.92, "C": 0.87, "N": -1.39, "Br": -0.33}, "mean_basin_volumes_Å3": {"Cs": 40.0, "Pt": 14.9, "C": 11.0, "N": 23.8, "Br": 38.9}}, "structure": {"cell": {"a": 18.76, "b": 7.182, "c": 12.767, "beta": 132.6}, "sites": [["Cs", "8f", 0.1859, 0.4918, 0.0389], ["Pt", "4a", 0, 0, 0], ["C", "8f", 0.0643, 0.1699, 0.6673], ["C", "8f", 0.1182, 0.0196, 0.5274], ["N", "8f", 0.1046, 0.2676, 0.7649], ["N", "8f", 0.1875, 0.0363, 0.5458], ["Br", "8f", 0.0707, 0.2779, 0.1615]], "relaxed_in": "r²SCAN", "starting_structure": "a calculated one from the Open Quantum Materials Database"}, "ground_state": {"method": "r²SCAN", "program": "our DFT code", "energy_above_hull_meV_per_atom": 331, "magnetic_order": "none"}, "run_times": {"this_property": ["Our DFT code, r²SCAN single point with Bader charges (26 atoms, 72 k-points): 10 s on 16 vCPUs (AMD EPYC)."]}}